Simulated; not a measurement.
{"formula": "MnSiF6", "space_group": "R-3", "property": "electric field gradients and quadrupole couplings", "method": {"name": "r²SCAN+U (U = 1.7 eV on Mn)", "program": "dft", "known_error": "In our tests on 74 crystals, none a known magnet or with a U, 83 quadrupole couplings lay typically 10% from the measured ones, but small ones can be far off, and in four salts with nearly degenerate d orbitals Fe's Mössbauer splittings were mostly 1.6 to 3 times too large."}, "notes": ["The gradients are for atoms at rest. Vzz is the tensor's principal value of largest size. A coupling is the size of eQVzz/h, for the isotope's tabulated quadrupole moment Q (Stone, IAEA, INDC(NDS)-0833, 2021).", "The gradients are those of the magnetic state, whose order, uneven filling of the orbitals or slight distortion can give a site a gradient or an asymmetry that the structure's symmetry forbids. Where it makes a site's atoms differ, the largest is given. An NQR line leaves out the hyperfine field of that order, which would split it.", "The remaining notes are on the crystal's structure and ground state.", "In our tests on five chlorides and bromides, the gap in r²SCAN with a U was up to 1.5 eV too narrow. We have tested no fluoride, whose gap may be several eV too narrow.", "r²SCAN+U can choose the wrong magnetic order, or give one to a crystal that really has none."], "caution": "The crystal's structure or ground state is in some doubt; see the notes after the results.", "structure": {"cell": {"a": 4.994, "c": 13.263}, "sites": [["Mn", "3a", 0, 0, 0], ["Si", "3b", 0, 0, 0.5], ["F", "18f", 0.0429, 0.4062, 0.2404]], "relaxed_in": "r²SCAN+U (U = 1.7 eV on Mn)", "starting_structure": "a calculated one, made by putting other elements into a structure from the Materials Project or the Crystallography Open Database and relaxing it with the learned potential PET-OMat"}, "values": {"sites": {"Mn": {"Vzz_1e21_V_per_m2": -0.48, "asymmetry": 0.0, "Vzz_axis": "along c", "isotope": "55Mn", "quadrupole_coupling_size_MHz": 3.86, "highest_NQR_line_MHz": 1.16}, "Si": {"Vzz_1e21_V_per_m2": -0.094, "asymmetry": 0.0}, "F": {"Vzz_1e21_V_per_m2": 13.8, "asymmetry": 0.15}}}, "ground_state": {"method": "r²SCAN+U", "program": "dft", "energy_above_hull_meV_per_atom": 0, "magnetic_order": "antiferromagnetic", "kind_of_order_is_decided_in_this_method": false}, "notes_on_the_results": {"notes": ["By Löwdin's projections, Mn's d orbitals hold 5.16 electrons, and dxy + dx²−y² − (dxz + dyz)/2 − dz² is 0.00, with z along the axis of Vzz. These counts move charge from anions to cations, so they compare only between sites with like neighbours, and to about 0.03 electron. A positive imbalance makes Vzz more positive, but uneven p orbitals, which aren't counted, often outweigh it.", "The remaining notes are on the crystal's structure and ground state.", "The magnetic order is undecided, since the lowest states are too close to rank with confidence.", "The gap depends on the order: in r²SCAN+U and on the same k-points, another state, with a net moment of 5.0 μB per formula unit, has a gap that is 0.37 eV narrower."]}, "run_times": {"this_property": ["r²SCAN+U single point with electric field gradients (16 atoms, 256 k-points, spin-polarised): 14 s on 16 vCPUs (Intel Xeon).", "r²SCAN+U single point (16 atoms, 256 k-points, spin-polarised): 11 s on 16 vCPUs (AMD EPYC).", "Together these used 6.7 vCPU-minutes."]}}